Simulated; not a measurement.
{"formula": "YbZn2P2", "space_group": "P-3m1", "property": "Bader charges", "method": {"name": "r²SCAN, with Bader's analysis of the density", "program": "our DFT code", "known_error": "In our tests on over 100 crystals, our DFT code's and VASP's mean charges of an element differed by 0.01 e in the median, and by about 0.3 e at most, in perchlorates, where our DFT code's match a calculation with all the electrons."}, "notes": ["A Bader charge is not an oxidation state: in a salt it's usually smaller, and in an alloy it also counts how the atoms share the space.", "Our own script averages the atoms' charges, and gives any maximum of the density on a bond between two like atoms of a non-metal or metalloid to those atoms.", "Electrons between the atoms, as in an electride, count as an atom's unless the density has a maximum there.", "The values leave out spin–orbit coupling.", "The remaining notes are on the crystal's structure and ground state.", "r²SCAN binds trivalent Yb too weakly, by about 0.6 eV for each Yb atom beyond its usual error, and divalent YbCl₂ by 0.4, in our tests against measurement."], "caution": "The crystal's structure or ground state is in some doubt; see the notes after the results.", "values": {"mean_charges_e": {"Yb": 1.47, "Zn": 0.62, "P": -1.35}, "mean_basin_volumes_Å3": {"Yb": 15.7, "Zn": 13.6, "P": 24.6}}, "structure": {"cell": {"a": 4.01, "c": 6.617}, "sites": [["Yb", "1a", 0, 0, 0], ["Zn", "2d", "1/3", "2/3", 0.363], ["P", "2d", "1/3", "2/3", 0.7422]], "relaxed_in": "r²SCAN", "starting_structure": "a measured one from the Crystallography Open Database"}, "ground_state": {"method": "r²SCAN", "program": "our DFT code", "energy_above_hull_meV_per_atom": 0, "magnetic_order": "none"}, "notes_on_the_results": {"notes": ["The remaining notes are on the crystal's structure and ground state.", "r²SCAN puts ytterbium's filled 4f states too high, which often closes a gap. In that functional the crystal's electrons nearly fill whole bands, so the real one may well be a semiconductor.", "Spin–orbit coupling takes the ground state's density of states at the Fermi level from 0.15 to 1.23 per eV per atom. So large a change may come from a sharp peak, and is then unreliable."]}, "run_times": {"this_property": ["Our DFT code, r²SCAN single point with Bader charges (5 atoms, 1,176 k-points): 19 s on 4 vCPUs (AMD EPYC)."]}}